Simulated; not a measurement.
{"formula": "Cs3Re4O4(PO4)3", "space_group": "P-43m", "property": "refractive index and optical absorption", "method": {"name": "r²SCAN by independent particles, moved to HSE06's gap, without excitons, local fields, phonons or spin–orbit coupling", "program": "dft", "known_error": "We have no test on magnets, and in our tests on 54 other crystals with direct gaps over 1.2 eV, it missed the refractive index measured below the gap by 3% on average."}, "notes": ["Spin–orbit coupling, which is left out, may change the gap and this spectrum.", "The onsets share the error of HSE06's gap. We have no test on such magnets, and in our tests on 44 magnetic insulators of 3d metals HSE06 missed the measured gap by 0.7 eV on average.", "The remaining notes are on the crystal's structure and ground state.", "r²SCAN can choose the wrong magnetic order, or give one to a crystal that really has none."], "caution": "Some of these results are doubtful; see the notes after them.", "structure": {"cell": {"a": 7.693}, "sites": [["Cs", "3c", 0, 0.5, 0.5], ["Re", "4e", 0.1172, 0.1172, 0.1172], ["P", "3d", 0.5, 0, 0], ["O", "4e", 0.8522, 0.8522, 0.8522], ["O", "12i", 0.1173, 0.1173, 0.3864]], "relaxed_in": "r²SCAN", "starting_structure": "a guess, made by putting other elements into another crystal's structure, and relaxing or resizing it with learned potentials"}, "values": {"refractive_index_at_long_wavelengths": 1.99, "electronic_permittivity": 3.96, "refractive_index_at_589_nm": 2.05, "abbe_number": null, "onset_of_direct_absorption_at_1_per_μm_eV": 1.54, "onset_above_band_gap_eV": 0.1, "onset_of_direct_absorption_at_10_per_μm_eV": 3.56, "direct_absorption_at_589_nm_per_μm": 2.9, "efficiency_of_an_ideal_solar_cell_0.5_μm_thick_by_direct_absorption_percent": 17.8}, "ground_state": {"method": "r²SCAN", "program": "dft", "energy_above_hull_meV_per_atom": 49, "magnetic_order": "ferromagnetic", "kind_of_order_is_decided_in_this_method": false}, "notes_on_the_results": {"notes": ["Every transition is moved up by 0.95 eV, which makes the least direct gap 1.54 eV, as in HSE06. The band gap in HSE06 is 1.45 eV, and without phonons nothing is absorbed between the two.", "The transition across r²SCAN's least direct gap, at X, is weak: its Kane energy 2|p|²/m is 0.02 eV, as a mean over polarisations. That is summed over the 2 transitions within about 0.03 eV of the lowest. The first transition at that point whose mean Kane energy is 1 eV or more lies 2.94 eV higher.", "Some polarisation reaches 1 per μm at 1.54 eV, and at 1.88 eV all of them do, a spread of 0.34 eV. In between, the strongest absorption falls back to 0.00 per μm, at 1.75 eV.", "Up to 9 eV, the mean ε₂, smoothed by 0.1 eV, has peaks of 0.32 at 2.8 eV, 4.1 at 4.5 eV, 2.6 at 6.2 eV and 6.5 at 8.7 eV.", "Light of 589 nm lies above the direct gap, so the index there is the real part of a complex one, which we haven't tested and which can change fast with the wavelength. The mean index rises by 0.0054 from 656 to 486 nm, for an Abbe number of 194.5, which doesn't count, since the crystal absorbs at or near those wavelengths.", "Sunlight (AM1.5G) offers 31.0 mA/cm² above the band gap of 1.45 eV, of which a film 500 nm thick on a mirror, with no reflection at its front, absorbs 17.1 by direct transitions. With only the radiative loss of a perfect absorber with that gap, a film's efficiency would be 17.8%. That is as uncertain as the absorption near the edge.", "The shift exceeds the gap that it corrects, so the strength of the absorption near the edge is uncertain. Where that absorption is strong, the index is uncertain too, even at long wavelengths. In a magnet one shift for all transitions is crude, and those within an ion's own shell, which colour many such crystals, are missing. Its magnetic order, with its orbitals, has less symmetry than the given structure, and so adds to any difference between polarisations. Domains, or warmth, would average that part out. If p, d or f levels of Re form a band edge, spin–orbit coupling mixes them, which can brighten a weak or forbidden transition, though not one that parity forbids, and can shrink the spread between polarisations.", "The order of its spins splits polarisations that the given structure makes alike, so the spread of the onsets is unsure, and the birefringence may owe something to that order.", "HSE06 can hold up moments and open a false gap in a compound of a 4d or 5d metal that is really a metal, as many ruthenates and molybdates are.", "The remaining notes are on the crystal's structure and ground state.", "The magnetic order is undecided, since the lowest states are too close to rank with confidence.", "A distortion to a lower symmetry strains the crystal by up to 1.0% and shifts atoms by up to 0.04 Å, which is averaged out in the structure that is given.", "In r²SCAN, a gap as narrow as this crystal's is often half the real one, or less."]}, "run_times": {"this_property": ["HSE06 single point with band energies (26 atoms, 3×3×3 k-mesh, bands at 5 k-points, spin-polarised): 2.0 min on 16 vCPUs (Intel Xeon).", "r²SCAN single point with independent-particle optics (26 atoms, 5×5×5 k-mesh, 211 bands, k·p interpolation between the k-points, spin-polarised): 3.3 min on 16 vCPUs (Intel Xeon).", "r²SCAN single point with independent-particle optics (26 atoms, 5×5×5 k-mesh, 1 k-point for the optics, 56 empty bands, spin-polarised): 93 s on 16 vCPUs (Intel Xeon).", "Together these used 1.8 vCPU-hours."]}}